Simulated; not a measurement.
{"formula": "FeRh2Cu2", "space_group": "R-3m", "property": "Bader charges", "method": {"name": "r²SCAN, with Bader's analysis of the density", "program": "our DFT code", "known_error": "In our tests on over 100 crystals, our DFT code's and VASP's mean charges of an element differed by 0.01 e in the median, and by about 0.3 e at most, in perchlorates, where our DFT code's match a calculation with all the electrons."}, "notes": ["A Bader charge is not an oxidation state: in a salt it's usually smaller, and in an alloy it also counts how the atoms share the space.", "Our own script averages the atoms' charges, and gives any maximum of the density on a bond between two like atoms of a non-metal or metalloid to those atoms.", "Electrons between the atoms, as in an electride, count as an atom's unless the density has a maximum there.", "The remaining notes are on the crystal's structure and ground state.", "r²SCAN puts the magnetic metals Cr, Fe and Co too low in energy beside many of their compounds, so one that has been made can seem unstable, most of all where that element is among its competing phases.", "r²SCAN can give a metal moments that are too large, or that the real one lacks, and can choose the wrong order."], "caution": "The crystal's structure or ground state is in some doubt; see the notes after the results.", "structure": {"cell": {"a": 4.142, "c": 12.9}, "sites": [["Fe", "3a", 0, 0, 0], ["Rh", "6c", 0, 0, 0.3978], ["Cu", "6c", 0, 0, 0.1918]], "relaxed_in": "r²SCAN", "starting_structure": "a calculated one from the Alexandria database"}, "values": {"mean_charges_e": {"Fe": 0.66, "Rh": -0.41, "Cu": 0.07}, "mean_basin_volumes_Å3": {"Fe": 10.2, "Rh": 15.7, "Cu": 11.1}}, "ground_state": {"method": "r²SCAN", "program": "our DFT code", "energy_above_hull_meV_per_atom": 98, "magnetic_order": "ferromagnetic"}, "notes_on_the_results": {"notes": ["The remaining notes are on the crystal's structure and ground state.", "The ground state leaves out spin–orbit coupling, which is strong on Rh, and can change or remove the moments, and with them the order and any gap."]}, "run_times": {"this_property": ["Our DFT code, r²SCAN single point with Bader charges (5 atoms, 1,600 k-points, spin-polarised): 60 s on 4 vCPUs (Intel Xeon)."]}}